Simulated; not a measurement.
{"formula": "Mg2Pd3Ga2", "space_group": "C2/m", "property": "relaxed structure and formation energy", "method": {"name": "r²SCAN", "program": "dft", "known_error": "On alloys and other crystals with few anions or none in our tests, it missed measured formation enthalpies by 0.05 eV per atom and volumes by 1.5% on average. Its competing phases and elements may have used any of our builds. Put on one zero, their energies agreed within 0.13 meV per atom in nine of ten, but about one magnetic run in fifty ended in another state."}, "notes": ["A learned potential took the relaxation's first steps, and DFT finished it. No distortion of lower symmetry was looked for, except any that an order of spins or orbitals brings, so the crystal may be unstable against one.", "The hull is built from a list of measured and predicted phases of these elements, in the same method. Most of those were relaxed by a learned potential and then loosely by DFT, which in a few left the potential's cell as it was.", "In our tests the cohesive energies of 22 transition metals missed by 0.4 eV per atom on average, and a compound carries its elements' errors in proportion.", "The states at the Fermi level are averaged over about 0.1 eV.", "A label such as Pd1 counts that element's sites, in the structure's order.", "The formation energy is relative to hcp Mg, fcc Pd (ferromagnetic in r²SCAN, unlike the real metal; the moments lower that metal by about 10 meV per Pd atom) and α-Ga."], "values": {"formation_energy_eV_per_atom": -0.589, "energy_above_hull_meV_per_atom": 71, "cohesive_energy_eV_per_atom": 3.65, "band_gap_eV": 0.0, "states_at_fermi_level_per_eV_per_atom": 0.28, "unenhanced_sommerfeld_coefficient_mJ_per_K2_per_mol_of_atoms": 0.66, "density_g_per_cm3": 7.66, "volume_Å3_per_atom": 15.71, "magnetic_order": "none", "dimensions_of_bonding": 3, "is_polar": false, "nearest_neighbours_Å": {"Pd–Ga": 2.49, "Mg–Pd": 2.67}, "neighbours": {"Mg": "7 Pd at 2.67 to 3.05 Å, 5 Ga (1 at 2.80, 2 at 2.86 and 2 at 3.14 Å) and 2 Mg at 3.05 and 3.09 Å", "Pd1": "2 Ga at 2.49 Å, 4 Mg at 2.67 Å and 2 Pd at 2.91 Å", "Pd2": "3 Ga (2 at 2.53 and 1 at 2.60 Å), 5 Mg at 2.73 to 3.05 Å and 3 Pd (1 at 2.91 and 2 at 3.10 Å)", "Ga": "4 Pd (1 at 2.49, 2 at 2.53 and 1 at 2.60 Å), 1 Ga at 2.70 Å and 5 Mg (1 at 2.80, 2 at 2.86 and 2 at 3.14 Å)"}, "lowest_mixture_of_other_formulas": [{"formula": "MgPd2Ga", "space_group": "Fm-3m", "share_of_atoms": 0.571, "formation_energy_eV_per_atom": -0.71, "structure_is_from": "the Materials Project"}, {"formula": "MgPdGa", "space_group": "Pnma", "share_of_atoms": 0.429, "formation_energy_eV_per_atom": -0.594, "structure_is_by_analogy": true}], "energy_above_that_mixture_meV_per_atom": 71}, "structure": {"cell": {"a": 9.62, "b": 4.386, "c": 5.218, "beta": 92.41}, "sites": [["Mg", "4i", 0.4154, 0, 0.7456], ["Pd", "2a", 0, 0, 0], ["Pd", "4i", 0.2864, 0, 0.2022], ["Ga", "4i", 0.132, 0, 0.5999]], "relaxed_in": "r²SCAN", "before_relaxation": {"source": "a calculated one from the Alexandria database", "space_group": "C2/m", "cell": {"a": 9.729, "b": 4.424, "c": 5.261, "beta": 92.4}, "sites": [["Mg", "4i", 0.4155, 0, 0.7461], ["Pd", "2a", 0, 0, 0], ["Pd", "4i", 0.2861, 0, 0.2012], ["Ga", "4i", 0.1318, 0, 0.5988]]}}, "notes_on_the_results": {"notes": ["Another structure of this formula, one from Alexandria in space group C2/m too but with its atoms arranged differently, lies 50 meV per atom below the crystal. That structure has a formation energy of −0.639 eV per atom and 16.4 Å³ per atom, and is listed with 7 atoms in its primitive cell. On its own mesh of k-points, that structure's gap is zero in r²SCAN.", "No lower state came from starting with parallel spins."]}, "run_times": {"relaxation_and_ground_state": ["The learned potential PET-MAD, first guess at the structure, which DFT may not use (7 atoms): 12 s on 4 vCPUs (Intel Xeon).", "r²SCAN single point, 4 runs (7 atoms): from 7 s (90 k-points, spin-polarised) to 13 s (300 k-points, spin-polarised, light settings) on 4 vCPUs (Intel Xeon), summing to 37 s.", "r²SCAN single point (7 atoms, 864 k-points): 5 s on 16 vCPUs (AMD EPYC).", "r²SCAN relaxation, 3 runs (7 atoms): from 8 s (384 k-points, 4 steps) to 13 s (864 k-points, 7 steps) on 16 vCPUs, summing to 33 s.", "r²SCAN single point with band energies (7 atoms, 384 k-points, bands at 540 k-points): 10 s on 16 vCPUs (Intel Xeon).", "Together these used 16 vCPU-minutes."]}}